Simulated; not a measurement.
{"subject": "a clean grain boundary", "material": "TiO2 (rutile)", "boundary": "(212) twin boundary", "method": "Plane-wave PAW DFT in our DFT code, at 0 K, without vibrations or spin–orbit coupling. The cell is a periodic bicrystal of 150 atoms, with two equivalent boundaries about 15 Å apart. r²SCAN relaxed its atoms (to 0.01 eV/Å, from a shaken start in place of the program's test for saddles) and its third vector, with the other two held at r²SCAN's bulk lattice. The boundary's energy is the bicrystal's excess over the perfect crystal, on the same k-points in the plane. The work of separation is the energy to part one boundary into two faces in the same repeat, so it has no plastic work and no larger reconstruction. The faces are as the cut leaves them, and may keep part of the boundary. r²SCAN relaxed the faces on a coarser mesh, and their energy is on the bicrystal's. The values in HSE06 and PBEsol are single points on r²SCAN's structures, scaled evenly to each method's own bulk volume. The bicrystal's mesh has 8 k-points (6 in HSE06), a Gaussian smearing of 0.01 eV is extrapolated to none, and the smooth cutoff's middle is 540 eV in r²SCAN, 510 eV in HSE06 and 510 eV in PBEsol. The search for lower electronic states was on for these energies.", "search": "Potentials only proposed the structures. 3,993 trials, many with annealing, varied the grains' slide and the boundary's number of atoms, in one coincidence cell alone, at the crystal's own composition. Most ran on the learned potential NEP89, and the learned potential PET-MAD ranked the best. The first two searches, which were independent, ended on the same energy. r²SCAN relaxed 4 candidates, and this is the lowest that ended soundly, or the simplest within 0.003 J/m² plus 0.7% of it. The cut is the weakest that the potential found among 77 flat and wavy ones.", "lab_check": "Too few measurements could be compared to pass or fail our energies of oxides' boundaries. The mean error of r²SCAN was 0.83 J/m² for 2 loosely measured polycrystals, MgO and Al₂O₃ (45% of their size). Two or three ordered boundaries stood for each.", "our_tests": "These are of samples from all our crystals. Of 62 boundaries searched again, about three times as long and from other seeds, 4 fell by 3 to 5% in energy and no other by over 1%. In 30, grains 1.7 times as thick changed the energy by 1.3% on average (at most 6.5%), and the excess volume by 0.03 Å (10% of its mean). Relaxing 13 again, with no symmetry and the program's own tolerances and test for saddles, left 12 within 0.5%, while one grain of the other transformed. On six, VASP's r²SCAN was within 3% of our DFT code's in the work of separation, and in the energy within 4%, or 0.003 J/m² for a twin of 0.02.", "doubts": ["Its work of separation is an upper bound, as a larger repeat or a further search may find a weaker cut.", "Some of these results are doubtful; see the notes after them."], "geometry": {"relation": "The upper grain is the lower one turned by 180° about the boundary's normal.", "disorientation_deg": 71, "lower_grain's_directions": {"x": "[10-1]"}, "r²SCAN_lattice_constants_A": [4.596, 4.596, 2.953], "in_series": ["twins by 180° about the boundary's normal"]}, "boundary_energy_J_m2": {"r²SCAN": 0.836, "HSE06": 0.882, "PBEsol": 0.71}, "work_of_separation_J_m2": {"r²SCAN": 1.5, "HSE06": 1.21, "PBEsol": 1.33}, "agreement": "The methods agree on the sign of the boundary's energy, and span 21% of r²SCAN's value. The methods agree on the sign of the work of separation, and span 19% of r²SCAN's value.", "r²SCAN_plain_faces": {"about": "r²SCAN relaxed the perfect crystal's slab, 14 Å thick or more and in its smallest repeat, at the flat cut on this plane that the potential found weakest. Where the grains' planes differ, it's the mean of their two slabs. Those faces may be polar, and then lie far above the reconstructed ones that a real crystal would have. The work to those faces is the work of that cleaving less the boundary's energy.", "work_of_cleaving_the_perfect_crystal_J_m2": 2.96, "work_of_separation_to_those_faces_J_m2": 2.13}, "r²SCAN_form": {"about": "A bond joins unlike atoms within 2.48 Å, so any between like atoms go uncounted. An atom is disturbed if its nearest shells, of twelve or more atoms, lie, as a root mean square, over a tenth of the shortest bond from their places in either grain. A hole's radius is the distance from its middle to the nearest nucleus. Counts are for one boundary.", "excess_volume_A3_per_A2": 0.03, "repeat_in_coincidence_cells": 1, "repeat's_area_A2": 52.0, "the_boundary's_plane_is": "no mirror or glide plane", "disturbed_atoms_per_nm2": 57.7, "net_bonds_missing_per_nm2": -3.8, "bonds_cut_in_separation_per_nm2": 21.1, "shortest_distances_A": {"bicrystal": {"O–O": 2.36, "O–Ti": 1.76, "Ti–Ti": 2.89}, "bulk": {"O–O": 2.54, "O–Ti": 1.95, "Ti–Ti": 2.95}}, "roomiest_hole's_radius_A": {"bicrystal": 2.12, "bulk": 1.82}}, "r²SCAN_sites": {"about": "The 12 most disturbed of the boundary's unlike sites, and then the bulk's.", "columns": ["element", "height_over_the_boundary_A", "in_each_repeat", "bonds", "shortest_bond_A", "mean_bond_A", "voronoi_volume_A3", "bader_charge_e"], "rows": [["Ti", -0.43, 1, 6, 1.8, 2.0, 8.1, 2.3], ["Ti", -0.79, 1, 7, 1.92, 2.05, 7.9, 2.37], ["Ti", 0.92, 1, 7, 1.91, 2.06, 8.1, 2.32], ["Ti", -0.63, 1, 6, 1.85, 1.97, 8.2, 2.31], ["O", -0.37, 1, 4, 2.04, 2.1, 11.0, -1.23], ["O", -0.29, 1, 3, 1.8, 1.99, 11.3, -1.11], ["O", -0.83, 1, 2, 1.76, 1.84, 12.8, -1.06], ["O", 0.83, 1, 3, 1.82, 1.98, 12.7, -1.18], ["O", 0.56, 1, 3, 1.85, 1.95, 11.1, -1.14], ["O", 1.61, 1, 3, 1.89, 1.94, 11.4, -1.12], ["O", 0.59, 1, 3, 1.84, 1.99, 11.7, -1.16], ["Ti", 1.34, 1, 6, 1.82, 1.97, 7.9, 2.33], ["Ti", "bulk", null, 6, 1.95, 1.96, 7.6, 2.38], ["O", "bulk", null, 3, 1.95, 1.96, 11.8, -1.19]]}, "band_edges_eV": {"about": "The bicrystal's levels are of its sampled k-points alone, which can miss their extremes by tenths of an eV, and a level within about 0.05 eV of an edge can't be told from it. The grains' edges are the perfect crystal's, aligned by the potentials at the atoms in their middles, and where the grains differ, the edge nearer to midgap is taken, and their offset alone narrows the cell's gap. A level beyond its edge, or a gap wider than the crystal's, comes from that sampling or the thin grains, and means only that no level was found in the gap there.", "r²SCAN": {"gap": 2.3, "the_perfect_crystal's_gap": 2.22, "highest_filled_level_over_the_valence_edge": -0.13, "lowest_empty_level_over_the_conduction_edge": 0.11, "upper_grain's_edges_over_the_lower's": -0.16}, "HSE06": {"gap": 3.48, "the_perfect_crystal's_gap": 3.41, "highest_filled_level_over_the_valence_edge": -0.14, "lowest_empty_level_over_the_conduction_edge": 0.12, "upper_grain's_edges_over_the_lower's": -0.18}, "PBEsol": {"gap": 1.95, "the_perfect_crystal's_gap": 1.86, "highest_filled_level_over_the_valence_edge": -0.13, "lowest_empty_level_over_the_conduction_edge": 0.11, "upper_grain's_edges_over_the_lower's": -0.14}}, "r²SCAN_other_forms": [{"repeat_in_coincidence_cells": 1, "boundary_energy_J_m2": 0.849, "excess_volume_A3_per_A2": 0.04}, {"repeat_in_coincidence_cells": 1, "boundary_energy_J_m2": 0.904, "excess_volume_A3_per_A2": 0.08}], "r²SCAN_structure": {"about": "The relaxed bicrystal, in Cartesian Å. One boundary lies at z = 15.02, and the other at about -1.", "cell": [[5.463, 0.0, 0.0], [1.596, 9.522, 0.0], [1.687, 3.871, 30.046]], "atoms": ["Ti 1.89 2.49 0.13", "O 3.67 5.65 0.18", "Ti 4.72 3.98 0.29", "O 6.32 5.04 0.32", "Ti 1.99 6.11 1.14", "O 1.86 0.75 1.25", "O 5.84 2.71 1.26", "O 3.22 3.09 1.27", "O 6.49 9.54 1.31", "Ti 4.94 8.51 1.79", "O 5.95 7.03 2.14", "O 3.23 7.56 2.29", "O 4.72 4.64 2.59", "Ti 0.55 1.33 2.60", "O 2.02 5.05 2.77", "Ti 3.35 3.60 3.18", "O 4.40 1.97 3.46", "O 1.69 2.40 3.60", "O 4.74 9.06 3.62", "Ti 5.92 5.67 3.66", "O 2.00 9.48 3.92", "Ti 3.15 7.88 4.10", "O 4.37 6.43 4.63", "O 1.64 6.91 4.73", "Ti 5.86 10.13 4.84", "O 3.15 3.93 5.02", "O 5.87 4.41 5.09", "Ti 1.57 2.86 5.49", "O 2.77 1.30 5.82", "O 5.50 1.79 5.97", "Ti 4.34 5.18 6.10", "O 3.15 8.38 6.17", "O 5.86 8.84 6.27", "Ti 1.68 7.37 6.65", "O 2.77 5.75 7.02", "O 5.51 6.25 7.16", "Ti 4.33 9.52 7.26", "O 1.55 3.27 7.37", "O 4.29 3.77 7.50", "Ti 5.38 2.16 7.87", "O 2.79 10.20 8.26", "O 3.91 1.14 8.36", "Ti 2.72 4.35 8.42", "O 7.02 7.74 8.55", "O 4.29 8.22 8.70", "Ti 5.49 6.66 9.03", "O 1.18 5.11 9.43", "O 3.91 5.59 9.50", "Ti 2.79 8.92 9.68", "O 5.42 2.61 9.79", "O 2.69 3.09 9.89", "Ti 3.91 1.64 10.42", "O 6.65 9.56 10.60", "Ti 1.14 3.85 10.87", "O 3.91 9.98 10.90", "O 5.37 7.13 10.92", "O 2.66 7.55 11.07", "Ti 3.71 5.92 11.35", "O 5.04 4.47 11.75", "Ti 6.51 8.20 11.92", "O 2.34 4.88 11.94", "O 3.82 1.96 12.23", "O 1.11 2.49 12.38", "Ti 3.72 10.53 12.73", "O 2.16 9.50 13.21", "O 3.84 6.43 13.25", "O 6.68 6.81 13.26", "O 5.20 8.77 13.27", "Ti 5.07 3.41 13.38", "O 6.20 4.48 14.20", "Ti 2.34 5.54 14.23", "O 3.39 3.87 14.34", "Ti 5.17 7.03 14.39", "Ti 6.33 9.83 14.60", "O 4.38 10.68 14.65", "O 5.11 2.06 14.73", "O 6.73 6.44 15.59", "O 3.90 6.11 15.61", "O 5.18 8.45 15.76", "O 2.18 9.04 15.85", "Ti 3.37 2.82 15.94", "Ti 3.77 9.76 16.36", "O 3.22 11.56 16.64", "O 5.60 10.79 16.86", "O 2.46 4.25 16.93", "O 4.93 3.82 16.99", "Ti 6.61 7.59 17.03", "Ti 3.85 5.50 17.35", "O 2.70 6.97 17.87", "Ti 6.42 3.25 17.92", "O 5.41 6.51 17.97", "O 3.95 9.38 18.19", "O 6.68 8.93 18.43", "Ti 5.50 10.46 18.71", "O 2.76 2.48 19.07", "O 7.09 11.56 19.13", "O 3.93 5.00 19.37", "O 6.67 4.51 19.41", "Ti 2.74 8.28 19.44", "Ti 5.41 6.01 19.94", "O 4.34 7.60 20.28", "Ti 2.74 3.80 20.33", "O 7.06 7.10 20.39", "O 5.58 10.08 20.63", "O 2.84 9.61 20.73", "Ti 7.13 11.20 21.08", "O 4.33 3.17 21.41", "O 3.19 12.21 21.59", "Ti 4.49 8.95 21.73", "O 5.56 5.61 21.77", "O 2.81 5.16 21.91", "Ti 7.10 6.70 22.28", "O 5.93 8.23 22.66", "O 3.19 7.78 22.80", "Ti 4.26 4.44 22.84", "O 7.15 10.70 22.98", "O 4.42 10.23 23.16", "Ti 3.21 11.72 23.49", "O 5.91 3.78 23.84", "O 3.17 3.31 23.94", "O 7.15 6.30 24.18", "Ti 6.01 9.59 24.23", "O 4.41 5.80 24.28", "Ti 3.34 7.39 24.63", "Ti 6.01 5.11 25.13", "O 7.54 8.88 25.16", "O 4.81 8.40 25.20", "O 3.25 11.35 25.44", "O 5.99 10.91 25.50", "Ti 4.84 12.45 25.86", "O 2.07 4.46 26.14", "O 4.80 4.02 26.38", "O 3.33 6.89 26.59", "Ti 7.79 10.15 26.64", "O 6.05 6.43 26.70", "Ti 4.90 7.89 27.22", "Ti 2.14 5.81 27.53", "O 3.82 9.57 27.57", "O 6.28 9.15 27.64", "O 4.74 12.13 27.71", "O 7.12 11.36 27.93", "Ti 4.98 3.64 28.21", "Ti 5.37 10.57 28.63", "O 6.57 4.35 28.72", "O 3.57 4.94 28.81", "O 4.84 7.29 28.96", "O 7.48 6.96 28.98", "O 3.63 11.33 29.84", "O 5.96 12.24 29.92", "Ti 4.01 13.08 29.97"]}, "notes_on_the_results": {"doubts": ["In our r²SCAN runs a stack of (101) twins, which is the α-PbO₂ structure, lies below rutile, so a boundary can gain by growing it.", "The grains are distorted even in their middles (an atom's neighbours lie up to 0.13 Å from their places), so the two boundaries interact. ", "Its other forms may differ from it only in their grains' thickness."]}, "run_times": ["search for the boundary's low forms, on the learned potential NEP89 (in LAMMPS) and the learned potential PET-MAD, 4 runs: 1,675 to 2,229 s each on 16 vCPUs (AMD EPYC, Intel Xeon).", "r²SCAN relaxation of the bulk, in our DFT code (6 atoms): 9 s on 16 vCPUs (AMD EPYC).", "r²SCAN relaxation of one form of the boundary, with single points of it and of the perfect crystal, in our DFT code, 4 runs (150 to 156 atoms): 130 to 491 s each on 16 vCPUs (AMD EPYC, Intel Xeon).", "r²SCAN single points of the bicrystal and the perfect crystal, in our DFT code (150 atoms): 635 s on 16 vCPUs (Intel Xeon).", "search for the weakest cut, on the learned potential PET-MAD (150 atoms): 253 s on 16 vCPUs (AMD EPYC).", "r²SCAN relaxation and single point of the cleaved cell, in our DFT code (150 atoms): 237 s on 32 vCPUs (AMD EPYC).", "HSE06 relaxation of the bulk, in our DFT code (6 atoms): 50 s on 16 vCPUs (AMD EPYC).", "HSE06 single points of the bicrystal and the perfect crystal, in our DFT code (150 atoms): 89 s on one H100.", "HSE06 single point of the cleaved cell, in our DFT code (150 atoms): 76 s on one H100.", "PBEsol relaxation of the bulk, in our DFT code (6 atoms): 7 s on 16 vCPUs (AMD EPYC).", "PBEsol single points of the bicrystal and the perfect crystal, in our DFT code (150 atoms): 12 s on one H100.", "PBEsol single point of the cleaved cell, in our DFT code (150 atoms): 13 s on one H100.", "r²SCAN single points of the bicrystal and the perfect crystal, in our DFT code, 2 runs (156 atoms): 20 to 29 s each on one H100.", "search for the perfect crystal's weakest flat cut, on the learned potential PET-MAD (72 atoms): 84 s on 8 vCPUs (Intel Xeon).", "r²SCAN relaxation and single point of the cleaved cell, in our DFT code (72 atoms): 19 s on one H100."]}